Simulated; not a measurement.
{"formula": "Zr3SeCl7", "space_group": "P3m1", "property": "a calculation that gave no result", "of": {"calculation": "magnetocrystalline anisotropy", "settings": {"functional": "r2SCAN", "self-consistent": false}}, "method": {"name": "magnetocrystalline anisotropy, for the crystal as relaxed in r²SCAN+rVV10", "program": "dft"}, "notes": ["The remaining notes are on the crystal's structure and ground state.", "Without a U, the gap in r²SCAN+rVV10 of a compound with moments on an open d shell can be several times too narrow.", "r²SCAN+rVV10 can choose the wrong magnetic order, or give one to a crystal that really has none."], "caution": "The crystal's structure or ground state is in some doubt; see the notes after the results.", "structure": {"cell": {"a": 7.231, "c": 6.188}, "sites": [["Zr", "3d", 0.1503, 0.8497, 0], ["Se", "1a", 0, 0, 0.2941], ["Cl", "1b", "1/3", "2/3", 0.7649], ["Cl", "3d", 0.4973, 0.5027, 0.2202], ["Cl", "3d", 0.8324, 0.1676, 0.7501]], "relaxed_in": "r²SCAN+rVV10", "starting_structure": "a calculated one from the Alexandria database"}, "ground_state": {"method": "r²SCAN+rVV10", "program": "dft", "energy_above_hull_meV_per_atom": 3, "magnetic_order": "antiferromagnetic"}, "notes_on_the_results": {"notes": ["The anisotropy is not settled, since second variation couldn't be solved, and self-consistent runs alone aren't made for an order of so low a symmetry. The finest k-mesh has 36 points, with a smearing of 0.05 eV.", "The remaining notes are on the crystal's structure and ground state.", "In its magnetic order, a distortion shifts atoms by up to 0.01 Å, which is averaged out in the structure that is given."]}, "run_times": {"this_calculation": ["r²SCAN single point with force-theorem magnetic anisotropy, stopped by an error (22 atoms, 36 k-points, spin-polarised): 4.2 min on 16 vCPUs (Intel Xeon).", "r²SCAN single point (22 atoms, 36 k-points, spin-polarised): 34 s on 16 vCPUs (Intel Xeon).", "pymatgen, Ewald sums of magnetic dipoles: 1 s on 4 vCPUs (Intel Xeon).", "Together these used 76 vCPU-minutes."]}}